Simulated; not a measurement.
{"formula": "Li2BeF4", "space_group": "R-3", "property": "relaxed structure and ground state", "method": {"name": "rev-vdW-DF2", "program": "VASP 6.6.1", "in_general": "The crystal is relaxed with density functional theory in VASP, a plane-wave PAW code, using rev-vdW-DF2, a nonlocal van der Waals functional, with spin. DFT starts from a learned potential's guess (PET-MAD or PET-OMat) where that lies near the starting structure, and from the starting structure too where the guess goes far. A few collinear magnetic orders are tried wherever a moment survives, and the relaxation keeps the starting symmetry unless such an order lowers it. All this is at 0 K, for perfectly ordered crystals, without zero-point energy, spin–orbit coupling or a Hubbard U. VASP gives the energies, forces and stresses, and our own optimiser moves the atoms and the cell, with the stress corrected for the finite cutoff."}, "structure": {"cell": {"a": 13.389, "c": 8.964}, "sites": [["Li", "18f", 0.0161, 0.2073, 0.085], ["Li", "18f", 0.0207, 0.2146, 0.4185], ["Be", "18f", 0.0151, 0.2114, 0.7503], ["F", "18f", 0.0056, 0.3234, 0.751], ["F", "18f", 0.0751, 0.2036, 0.8962], ["F", "18f", 0.0819, 0.2091, 0.6069], ["F", "18f", 0.105, 0.2161, 0.252]], "relaxed_in": "rev-vdW-DF2", "starting_structure": "a measured one from the Crystallography Open Database", "before_relaxation": {"space_group": "R-3", "cell": {"a": 13.29, "c": 8.91}, "sites": [["Li", "18f", 0.0163, 0.2073, 0.0849], ["Li", "18f", 0.0215, 0.2154, 0.4184], ["Be", "18f", 0.0155, 0.2117, 0.7507], ["F", "18f", 0.0059, 0.3232, 0.7514], ["F", "18f", 0.075, 0.2035, 0.8959], ["F", "18f", 0.0818, 0.2092, 0.6077], ["F", "18f", 0.1058, 0.2163, 0.2519]]}}, "values": {"volume_Å3_per_atom": 11.04, "density_g_per_cm3": 2.12, "formation_energy_eV_per_atom": -3.228, "band_gap_eV": 7.54, "least_direct_gap_eV": 7.54, "magnetic_order": "none"}, "measured": ["Measured at an unlisted temperature: a = 13.290 Å and c = 8.910 Å (Burns and Gordon, Acta Crystallographica 20, 135, 1966; COD 2310361). The relaxed volume is 2.1% larger. In the measured cell, the relaxed fractional coordinates put every atom within 0.02 Å of its measured place."], "notes_on_the_results": {"notes": ["Relaxed Li₂BeF₄: space group R-3, 42 atoms in the primitive cell, 11.04 Å³ per atom, 2.12 g/cm³", "Neighbours: Li1 and Li2 have 4 F at 1.86 to 1.90 Å [LiF₄ tetrahedron, angles 104 to 117°]. Be has 4 F (3 at 1.57 and 1 at 1.58 Å) [BeF₄ tetrahedron]. F1, F2, F3 and F4 have 1 Be at 1.57 to 1.58 Å and 2 Li at 1.86 to 1.90 Å. The shortest Li–Be distance is 2.98 Å and Li–Li 2.99 Å.", "Formation energy: −3.228 eV per atom, from bcc Li (space group Im-3m), hcp Be (space group P6_3/mmc) and F₂ molecules.", "Magnetism: no moments survive from a start with parallel spins.", "Band gap (rev-vdW-DF2): 7.54 eV, direct, at Γ. The valence bands are as high at a point near k = (0.07, 0, 0.27), to within 0.01 eV. Here k is in the reciprocal axes of the conventional cell."]}, "run_times": {"this_calculation": ["The learned potential PET-MAD, first guess at the structure, which DFT may not use (42 atoms): 11 s on 4 vCPUs (AMD EPYC).", "VASP, rev-vdW-DF2 single point, 2 runs (42 atoms): 2.0 min (54 k-points) and 2.6 min (3×3×3 k-mesh, spin-polarised, light settings) on 32 vCPUs (AMD EPYC).", "The learned potential PET-OMat, finite-difference Hessian to precondition DFT's relaxation (42 atoms): 13 s on 4 vCPUs (AMD EPYC).", "VASP, rev-vdW-DF2 relaxation (42 atoms, 3×3×3 k-mesh, 3 steps): 3.0 min on 32 vCPUs (AMD EPYC).", "VASP, rev-vdW-DF2 single point with band energies (42 atoms, 3×3×3 k-mesh, bands at 69 k-points): 6.3 min on 32 vCPUs (AMD EPYC).", "Together these used 7.5 vCPU-hours."]}}